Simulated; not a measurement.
{"formula": "AgRhS2", "space_group": "P2_1/m", "property": "Bader charges", "method": {"name": "r²SCAN, with Bader's analysis of the density", "program": "our DFT code", "known_error": "In our tests on over 100 crystals, our DFT code's and VASP's mean charges of an element differed by 0.01 e in the median, and by about 0.3 e at most, in perchlorates, where our DFT code's match a calculation with all the electrons."}, "notes": ["A Bader charge is not an oxidation state: in a salt it's usually smaller, and in an alloy it also counts how the atoms share the space.", "Our own script averages the atoms' charges, and gives any maximum of the density on a bond between two like atoms of a non-metal or metalloid to those atoms.", "The remaining notes are on the crystal's structure and ground state.", "r²SCAN puts Cu's and Ag's filled d levels too high, so such a compound's gap is typically 0.6 to 1.1 eV too narrow, and can close."], "values": {"mean_charges_e": {"Ag": 0.31, "Rh": 0.64, "S": -0.48}, "mean_basin_volumes_Å3": {"Ag": 24.6, "Rh": 13.9, "S": 19.4}}, "structure": {"cell": {"a": 6.127, "b": 3.534, "c": 7.43, "beta": 105.97}, "sites": [["Ag", "2e", 0.2211, 0.25, 0.001], ["Rh", "2e", 0.7501, 0.25, 0.4971], ["S", "2e", 0.1362, 0.25, 0.6691], ["S", "2e", 0.3576, 0.25, 0.333]], "relaxed_in": "r²SCAN", "starting_structure": "a calculated one from the Open Quantum Materials Database"}, "ground_state": {"method": "r²SCAN", "program": "our DFT code", "energy_above_hull_meV_per_atom": 0, "magnetic_order": "none"}, "run_times": {"this_property": ["Our DFT code, r²SCAN single point with Bader charges (8 atoms, 240 k-points): 21 s on 4 vCPUs (AMD EPYC)."]}}